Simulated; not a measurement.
{"formula": "KNa2AuO2", "space_group": "Pnnm", "property": "Seebeck coefficient against doping and temperature", "of": {"carriers": "holes"}, "method": {"name": "Boltzmann equation at a constant relaxation time, on r²SCAN's bands with spin–orbit coupling", "program": "The DFT code and BoltzTraP2 26.3.1", "known_error": "In our only tests with gaps over 1 eV in r²SCAN, on three oxides and TiCoSb, whose gaps reach 2.2 eV, it fell short of all 14 measured coefficients, typically by a third. Our checks add no k-points between the lines that a note describes, so a value can occasionally be off by several times what they show, above all where many bands cross near an edge, as in a supercell."}, "notes": ["Each mass is that of one parabolic band with as many holes and the same conductivity or Seebeck coefficient.", "The values without an axis are for grains of all orientations side by side.", "While one sign of carrier conducts, the coefficient depends on how the relaxation time changes with energy, and not on its length. The second set of values has scattering in proportion to the density of states, which in doped crystals missed measurements by more, nearly always falling short, and sometimes had the wrong sign.", "Doping only moves the Fermi level in the static crystal's bands, which is crude at 10²¹ per cm³. Phonon drag and polarons are left out, and whether the crystal can be so doped or so heated isn't calculated.", "The remaining notes are on the crystal's structure and ground state.", "In our tests on compounds of Rh, Ir, Pd, Pt or Au with oxygen or a halogen, the gap in r²SCAN was typically 30 to 50% narrower than HSE06's, which may itself be too wide.", "With spin–orbit coupling a gap in r²SCAN is usually too narrow, so it needn't be nearer the real one than the gap without."], "caution": "Some of these results are doubtful; see the notes after them.", "values": {"net_doping_per_cm3": [1e+18, 1e+19, 1e+20, 1e+21], "seebeck_coefficient_microvolt_per_K": {"300 K": [784, 586, 387, 190], "600 K": [826, 628, 429, 229], "900 K": [852, 654, 455, 255]}, "seebeck_coefficient_with_scattering_by_density_of_states_microvolt_per_K": {"300 K": [754, 556, 357, 159], "600 K": [811, 613, 414, 215], "900 K": [848, 649, 451, 252]}, "seebeck_coefficient_by_axis_microvolt_per_K": {"a": {"300 K": [775, 577, 378, 180], "600 K": [820, 622, 423, 223], "900 K": [852, 653, 455, 256]}, "b": {"300 K": [817, 618, 420, 221], "600 K": [841, 643, 444, 243], "900 K": [860, 662, 463, 263]}, "c": {"300 K": [778, 579, 381, 184], "600 K": [823, 625, 426, 226], "900 K": [848, 649, 451, 251]}}, "conductivity_over_relaxation_time_1e18_per_ohm_m_s": {"300 K": [0.002, 0.02, 0.2, 1.8], "600 K": [0.0011, 0.011, 0.11, 1.0], "900 K": [0.00078, 0.0078, 0.077, 0.73]}, "conductivity_over_relaxation_time_by_axis_1e18_per_ohm_m_s": {"a": {"300 K": [0.0022, 0.022, 0.21, 1.9], "600 K": [0.0011, 0.011, 0.11, 1.0], "900 K": [0.00076, 0.0076, 0.075, 0.71]}, "b": {"300 K": [0.0011, 0.011, 0.11, 1.1], "600 K": [0.00076, 0.0076, 0.076, 0.73], "900 K": [0.00055, 0.0055, 0.055, 0.53]}, "c": {"300 K": [0.0028, 0.028, 0.28, 2.5], "600 K": [0.0015, 0.015, 0.15, 1.4], "900 K": [0.001, 0.01, 0.1, 0.95]}}, "fermi_level_below_the_valence_band_top_eV": {"300 K": [-0.19, -0.13, -0.07, -0.01], "600 K": [-0.43, -0.31, -0.19, -0.07], "900 K": [-0.68, -0.5, -0.32, -0.14]}, "conductivity_mass_in_electron_masses": {"300 K": [14, 14, 14, 15], "600 K": [25, 25, 25, 27], "900 K": [36, 36, 37, 39]}, "seebeck_mass_in_electron_masses": {"300 K": [9.5, 9.5, 9.4, 8.8], "600 K": [6.6, 6.6, 6.5, 6.1], "900 K": [5.4, 5.4, 5.3, 5.1]}, "highest_power_factor_over_relaxation_time_1e10_W_per_m_K2_s": {"300 K": 6.6, "600 K": 5.5, "900 K": 4.8}, "doping_at_that_power_factor_per_cm3": {"300 K": 1e+21, "600 K": 1e+21, "900 K": 1e+21}, "seebeck_coefficient_at_that_power_factor_microvolt_per_K": {"300 K": 190, "600 K": 229, "900 K": 255}, "gap_of_these_bands_eV": 2.46}, "structure": {"cell": {"a": 5.476, "b": 10.006, "c": 3.914}, "sites": [["K", "2a", 0, 0, 0], ["Na", "4g", 0.4104, 0.2304, 0], ["Au", "2c", 0, 0.5, 0], ["O", "4g", 0.249, 0.6477, 0]], "relaxed_in": "r²SCAN", "starting_structure": "a measured one from the Crystallography Open Database"}, "ground_state": {"method": "r²SCAN", "program": "dft", "energy_above_hull_meV_per_atom": 0, "magnetic_order": "none"}, "notes_on_the_results": {"notes": ["The holes are so heavy that they may hop rather than move in bands, which the calculation assumes.", "The bands have a gap of 2.46 eV, against a gap of 2.57 eV without spin–orbit coupling.", "Within 0.3 eV of their top, the valence bands have maxima at the zone-boundary point k = (0.5, 0.5, 0) (one valley, shared by 2 bands, 0.01 eV lower), at the zone-boundary point k = (0, 0.5, 0.5) (one valley, 0.04 eV lower) and at the zone-boundary point k = (0.5, 0.5, 0) (one valley, shared by 2 bands, 0.27 eV lower). Here k is in the reciprocal axes of the conventional cell. Valleys with a barrier of under 15 meV between them count as one. Where two bands cross, the interpolation can make the crossing look like a valley.", "The sums count the calculated bands' states within 1.2 eV of the band edges, with BoltzTraP2's limit on the Fermi function's argument (fd._FD_XMAX) set to 60. For the second set, our script finds the mean squared velocity at each energy in bins of 0.005 meV, on up to eight randomly shifted k-meshes.", "BoltzTraP2 interpolated the bands from 676 k-points that symmetry leaves distinct, and misses further points near the edges by about 1 meV. The crystal's lattice planes lie up to 10.0 Å apart, so each k-point near a band edge was put on a line of 12 across the zone, at right angles to those planes. As a check, the sums were repeated with lines of half as many, and with a Fourier series that is smoother from one line to the next, each time with other random shifts. That changes the given tables of Seebeck coefficients and conductivities by 2% or less, with a coefficient's size taken as at least 86 μV/K and at most 500.", "The highest power factor is sought among the dopings of 10¹⁷ to 10²¹ per cm³ that give the coefficient the carriers' own sign, and leave the Fermi level within 0.5 eV of the gap. At 300, 600 and 900 K it is still rising at one of those limits."]}, "run_times": {"this_property": ["r²SCAN+SOC single point with band energies, 5 runs (12 atoms, 48 k-points): from 9 s (bands at 42 k-points) to 3.8 min (bands at 220 k-points) on 16 vCPUs, summing to 5.4 min.", "BoltzTraP2, band interpolation and Boltzmann transport, 3 runs (12 atoms, 7 bands): from 13 s to 22 s (both of those: 676 irreducible k-points) on 4 vCPUs (AMD EPYC), summing to 54 s.", "BoltzTraP2, band interpolation and search for valleys (12 atoms, 7 bands, 242 irreducible k-points): 4 s on 4 vCPUs (AMD EPYC).", "Together these used 90 vCPU-minutes."]}}